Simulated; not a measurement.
{"formula": "Co3Ge", "space_group": "Fm-3m", "property": "magnetic moments under pressure", "method": {"name": "r²SCAN, from cells of slightly less and more volume with the shape and atoms relaxed, at 0 K", "program": "dft", "known_error": "In our tests of r²SCAN on three strongly magnetic metals, the net moment's fall with pressure was within 12% of the measured one in two of them, but three times too small in YFe₂, and in 29 crystals whose d ln m/d ln V was 1 or more, another meta-GGA found no magnetic order in half, and typically differed by a factor of two in the rest."}, "notes": ["The remaining notes are on the crystal's structure and ground state.", "r²SCAN puts the magnetic metals Cr, Fe and Co too low in energy beside many of their compounds, so one that has been made can seem unstable, most of all where that element is among its competing phases.", "r²SCAN can give a metal moments that are too large, or that the real one lacks, and can choose the wrong order."], "caution": "The crystal's structure or ground state is in some doubt; see the notes after the results.", "values": {"log_moment_slope_with_log_volume": 0.95, "hydrostatic_bulk_modulus_GPa": 198}, "structure": {"cell": {"a": 5.652}, "sites": [["Co", "4a", 0, 0, 0], ["Co", "8c", 0.25, 0.25, 0.25], ["Ge", "4b", 0.5, 0.5, 0.5]], "relaxed_in": "r²SCAN", "starting_structure": "a calculated one from the Open Quantum Materials Database"}, "ground_state": {"method": "r²SCAN", "program": "dft", "energy_above_hull_meV_per_atom": 34, "magnetic_order": "ferromagnetic"}, "notes_on_the_results": {"notes": ["With 2% less and more volume (steps of 0.02 in ln V), and the shape and atoms relaxed, in the same magnetic order, the pressure changes by +4.16 and −3.78 GPa, which is a bulk modulus of 198 GPa.", "The integral of the spin density's size, which is 1.28 μB per atom, changes by −1.94% when squeezed and by +1.86% when stretched, so d ln m/d ln V is 0.95. The net moment changes by −0.087 and +0.082 μB per formula unit.", "The remaining notes are on the crystal's structure and ground state.", "Learned potentials relaxed some other structures of this formula and put them higher, and DFT didn't calculate them, so one may still be lower."]}, "run_times": {"this_property": ["r²SCAN relaxation in a fixed cell, 3 runs (4 atoms, 17×17×17 k-mesh, spin-polarised, 1 step): 6 to 8 s each on 16 vCPUs (AMD EPYC), summing to 22 s."]}}